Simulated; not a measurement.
{"what": "the Si 2p, O 1s and N 1s XPS lines at a defect", "defect": "Si in place of Ti", "place": "in the electrode's outer plane at interface 1", "stack": "monoclinic HfO₂(010) between TiN(001) electrodes with 3.7 more O per nm²", "series": ["XPS lines: The electrode's outermost Ti site at interface 1, in a stack of monoclinic HfO₂(010) between TiN(001) electrodes with 3.7 more O per nm², by what takes it"], "model": "The clean cell has 296 atoms and an area of 107 Å², with sides of 10.6 and 10.7 Å. It repeats the electrode and the oxide with no vacuum, so it's a shorted capacitor with two interfaces, whose outer planes of metal are 21.8 Å apart. The electrode is 5 atomic planes of rock-salt TiN(001). It's strained by +2.5% and −3.0% in the plane, to fit the oxide, which has r²SCAN's lattice. The oxide has 4 O atoms beyond its formula for each interface. From interface 1 to 2, its planes of 8 cations have 12, 16, 16, 16, 16, 16, 16 and 12 O atoms before, between and after them. The learned potential PET-MAD annealed its faces from 2200 K, with springs that kept the electrode whole and the layers from mixing. r²SCAN took the lowest of 3 such stacks, tried 14 local disturbances on it (none of the last round lowered it by over 0.06 eV), and relaxed its atoms and period. It is one model, and a real interface has many structures. ", "method": "XPS binding energies by ΔSCF in VASP 6.6.1, with plane waves to 420 eV and PAW potentials, in the meta-GGA r²SCAN, the meta-GGA LAK and the GGA PBEsol, each self-consistent. A binding energy is the total energy with one core electron taken from one atom, less the ground state's, with the atoms held. The valence electrons relax about the hole. The hole is spherical and has no spin, and the other core electrons are frozen, so there are no multiplets, spin–orbit splittings, satellites or widths. The structures were relaxed beforehand in our DFT code's r²SCAN. The runs have the one k-point (¼, ¼, 0), 0.2 eV of Gaussian smearing and no spin. The electron goes to the Fermi level, so the cell stays neutral. The hole's periodic images are removed by this study's own model of a Gaussian charge between grounded plates, with the oxide's calculated optical permittivity. The metal's electrons screen the hole, partly on its own atom, whose gain is counted in the bands within about 1 eV of the Fermi level. Holes are made only in the metal and within about 5.5 Å of it, since in so small a cell a further one and its images can pull the oxide's conduction band down to the Fermi level. The defect has the lowest form that a search found near its site, from starts that were built by rule or proposed by learned potentials. It's named as it was built, and its bonds show what it became. Only a few of the added and near atoms have a hole. Most near ones were picked for a bond to an added atom or for the largest change of their potential in our DFT code, so they aren't typical. The Fermi level sets its charge. Its own images are removed by that model too, with the static permittivity and a charge that is fitted to the far atoms' levels. The PAW files are Hf_sv_GW, N, O, Si_GW and Ti_sv. Where mixing didn't settle, a run went on by direct minimisation, and any error from FEXCP is that first try's.", "known_errors": "Against measurements, this study's HSE06 values (r²SCAN's at metals) were off on average by 0.32 eV (28.4%) in 55 shifts of atoms at interfaces or defects (with the right sign in 50 of the 51 of 0.3 eV or more), 0.33 eV (12.1%) in 16 shifts between layers (with the right sign in 16 of the 16 of 0.3 eV or more) and 0.42 eV (42% of a typical shift of 1 eV) in 38 lines counted from another element's or from a metal's Fermi level. Our marks are 25% with nine right signs in ten for each of the first two groups, and 0.5 eV for the third. By those, the first misses. Without GeO₂'s values, whose miss led us to change Ge's PAW file, the first group was 0.29 eV (26.6%) off, and the first misses. 49 more measured values have no calculated one. A measured peak's assignment to a bonding is itself often inferred, and some were measured on another shell, as Ga's and Ge's 3d. Of the shifts in the first two groups, Si's 36 were 0.20 eV (10.8%) off; O's 12 were 0.50 eV (32.1%) off. As a test of the frozen core, HSE06's shifts between gas molecules were set against all-electron ΔSCF in PySCF: Si 2p was, on average over 5 shifts, 0.26 eV (12%) too large; O 1s was, on average over 15 shifts, 0.02 eV (1%) off; N 1s was, on average over 5 shifts, 0.07 eV (2%) off. The oxide's binding energies include this model's interface dipole, and are probably too high: against 18 measurements, such stacks' barriers for electrons in our DFT code's HSE06 were 0.8 eV off on average (25%) with oxidised interfaces and 1.3 eV (42%) with stoichiometric ones, mostly too low. In r²SCAN, in two stacks on Ru, a 4 × 4 mesh of k-points lowered the metal's line by 0.12 to 0.13 eV, which can be most of a metal atom's shift, and six of the oxide's by up to 0.06 eV (6% of a shift of 1 eV). In four stacks, twice the area moved eight of the oxide's lines by −0.07 to +0.12 eV. It raised most those whose hole draws part of an electron into the oxide, as happens where the barrier is low. ", "conventions": "A shift is positive where the binding energy is higher, and counts from a layer's mean line in the clean stack: O 1s from that of the monoclinic HfO₂(010) and N 1s from that of the electrode. A mean line is that of the layer's regular inner atoms, with their mean initial state and the mean screening of up to three of them. In the oxide they are those 3 to 5.5 Å from the metal, which screens them more than it would a thick film, and so unevenly that this zero is uncertain by a few tenths of an eV. A shift's initial-state part is that of the core's Kohn–Sham level in the ground state, and its final-state part is the rest, which comes from how the hole is screened. Each binding energy is calculated as a difference from the same line in a gas, and put on an absolute scale by the measured Si 2p at 107.3 eV in SiH₄ (as given in Ozaki, arXiv:1607.05544, 2016), O 1s at 539.9 eV in H₂O (as given in Huang, J. Chem. Theory Comput., 20, 7990, 2024) and N 1s at 405.56 eV in NH₃ (as given in Huang, J. Chem. Theory Comput., 20, 7990, 2024). A shift uses no measured value. Bader charges are our DFT code's, in r²SCAN, without the hole. Atoms keep their numbers in the clean stack. A depth counts from the plane that divides two layers, which an interface's own atoms can lie on either side of. Added atoms follow the last. A change is an atom's binding energy with the defect, less its own in the clean stack. Places in Å count from the defect's centre, with z across the layers.", "mean_lines_of_the_clean_stack": [{"line": "N 1s", "layer": "electrode", "inner_atoms": 12, "of_which_a_hole_counts_in_the_mean": 1, "shift_eV": "the zero", "N 1s binding energy from the Fermi level, eV": {"r²SCAN": 397.16, "LAK": 397.1, "PBEsol": 397.37}, "standard_deviation_of_their_initial_state_shifts_in_PBEsol_eV": 0.01}, {"line": "O 1s", "layer": "monoclinic HfO₂(010)", "inner_atoms": 32, "of_which_a_hole_counts_in_the_mean": 3, "shift_eV": "the zero", "O 1s binding energy from the Fermi level, eV": {"r²SCAN": 530.87, "LAK": 530.89, "PBEsol": 530.91}, "standard_deviation_of_their_initial_state_shifts_in_PBEsol_eV": 0.19, "part of the line that is screening by the other layers, in the continuum model, eV": -0.27}], "the_same_atoms_in_the_clean_stack": [{"atom": "O123", "place": "2.0 Å into the monoclinic HfO₂(010) from the electrode's outer plane at interface 1", "bonds_angstrom": {"Ti118": 1.978, "Hf130": 2.046, "Hf135": 2.204}, "bond_angles_degrees": [104, 112, 139], "bader_charge": -1.32, "O 1s shift, eV": {"r²SCAN": -0.47, "LAK": -0.45, "PBEsol": -0.47}, "parts_of_PBEsol's_shift_eV": {"initial_state": 0.02, "final_state": -0.49}, "O 1s binding energy from the Fermi level, eV": {"r²SCAN": 530.4, "LAK": 530.44, "PBEsol": 530.44}, "its_gain_of_electrons_with_the_hole_in_r²SCAN": 0.0}, {"atom": "N88", "place": "2.1 Å into the electrode from the electrode's outer plane at interface 1", "bonds_angstrom": {"Ti92": 2.094, "Ti87": 2.098, "Ti95": 2.126, "Ti91": 2.13, "Ti70": 2.134, "Ti118": 2.154}, "bader_charge": -1.81, "N 1s shift, eV": {"r²SCAN": -0.01, "LAK": -0.01, "PBEsol": 0.0}, "parts_of_PBEsol's_shift_eV": {"initial_state": -0.03, "final_state": 0.03}, "N 1s binding energy from the Fermi level, eV": {"r²SCAN": 397.15, "LAK": 397.08, "PBEsol": 397.38}}], "with_the_defect": [{"place": "0.4 Å outside the electrode's outer plane at interface 1", "new_bonds_angstrom": {"N102–Si297": 1.84, "N106–Si297": 1.76, "N107–Si297": 1.8, "O123–Si297": 1.67}, "atoms_with_a_hole": [{"atom": "Si297", "which": "added", "place": "0.4 Å outside the electrode's outer plane at interface 1", "bonds_angstrom": {"O123": 1.673, "N106": 1.761, "N107": 1.803, "N102": 1.836}, "bader_charge": 3.13, "Si 2p binding energy from the Fermi level, eV": {"r²SCAN": 101.62, "LAK": 101.76, "PBEsol": 101.46}}, {"atom": "O123", "which": "bonded to the added Si", "place": "2.0 Å into the monoclinic HfO₂(010) from the electrode's outer plane at interface 1", "bonds_angstrom": {"Si297": 1.673, "Hf130": 2.109, "Hf135": 2.278}, "bond_angles_degrees": [101, 122, 130], "bader_charge": -1.54, "O 1s shift, eV": {"r²SCAN": 0.62, "LAK": 0.67, "PBEsol": 0.54}, "parts_of_PBEsol's_shift_eV": {"initial_state": 0.45, "final_state": 0.09}, "O 1s binding energy from the Fermi level, eV": {"r²SCAN": 531.49, "LAK": 531.56, "PBEsol": 531.45}, "its_gain_of_electrons_with_the_hole_in_r²SCAN": 0.0, "change_eV": {"r²SCAN": 1.09, "LAK": 1.12, "PBEsol": 1.01}, "parts_of_PBEsol's_change_eV": {"initial_state": 0.44, "final_state": 0.57}}, {"atom": "N88", "which": "2.7 Å from the defect's centre", "place": "2.3 Å into the electrode from the electrode's outer plane at interface 1", "bonds_angstrom": {"Ti87": 2.021, "Ti92": 2.029, "Ti70": 2.064, "Ti95": 2.127, "Ti91": 2.128}, "bader_charge": -1.71, "N 1s shift, eV": {"r²SCAN": -0.55, "LAK": -0.58, "PBEsol": -0.5}, "parts_of_PBEsol's_shift_eV": {"initial_state": -0.48, "final_state": -0.02}, "N 1s binding energy from the Fermi level, eV": {"r²SCAN": 396.61, "LAK": 396.51, "PBEsol": 396.87}, "change_eV": {"r²SCAN": -0.54, "LAK": -0.57, "PBEsol": -0.5}, "parts_of_PBEsol's_change_eV": {"initial_state": -0.45, "final_state": -0.05}}], "near_atoms_angstrom": {"Si297": [0.0, 0.0, 0.0], "O123": [0.15, -0.22, 1.65], "N106": [0.18, 1.7, -0.43], "N107": [-1.75, -0.13, -0.41], "N102": [1.63, -0.69, -0.47], "N88": [-0.12, -0.43, -2.64], "Ti105": [2.35, 1.37, -0.36], "N116": [-0.43, -2.69, -0.48], "Ti111": [-1.97, 2.1, -0.36], "Ti91": [0.18, 1.68, -2.58], "Ti119": [-2.29, -2.16, -0.26], "Ti87": [1.86, -0.81, -2.53], "Ti92": [-2.11, -0.05, -2.5], "O127": [2.26, 1.79, 1.57], "Hf130": [-0.23, -2.08, 2.57], "Ti114": [1.53, -3.03, -0.37], "O128": [-2.32, 2.07, 1.56]}, "PBEsol's initial-state changes of the near atoms' lines, with no hole, eV": {"O123 1s": 0.44, "N106 1s": -0.27, "N107 1s": -0.3, "N102 1s": -0.1, "N88 1s": -0.45, "Ti105 2p": -0.17, "N116 1s": -0.39, "Ti111 2p": -0.12, "Ti91 2p": 0.05, "Ti119 2p": -0.04, "Ti87 2p": 0.08, "Ti92 2p": 0.1, "O127 1s": 0.01, "Hf130 4f": 0.08, "Ti114 2p": -0.11, "O128 1s": -0.01}}], "agreement_of_the_functionals_on_the_changes": {"margin": 0.1, "all methods": {"on_each_atom's_sign": {"agree": 2, "disagree": 0}, "on_each_pair's_order": {"agree": 1, "disagree": 0}}, "LAK against r²SCAN": {"on_each_atom's_sign": {"agree": 2, "disagree": 0}, "on_each_pair's_order": {"agree": 1, "disagree": 0}, "mean_difference": 0.0, "mean_absolute_difference_as_percent_of_the_mean_size": 3.7, "mean_absolute_difference_in_changes_between_atoms_as_percent_of_their_mean_size": 3.7}, "PBEsol against r²SCAN": {"on_each_atom's_sign": {"agree": 2, "disagree": 0}, "on_each_pair's_order": {"agree": 1, "disagree": 0}, "mean_difference": -0.02, "mean_absolute_difference_as_percent_of_the_mean_size": 7.4, "mean_absolute_difference_in_changes_between_atoms_as_percent_of_their_mean_size": 7.4}}, "median minutes for one hole on 32 CPUs, with each functional starting from the last one's orbitals": {"PBEsol": 14.9, "r²SCAN": 9.7, "LAK": 19.0}, "run_times": ["single points of the ground state in VASP, in PBEsol, then r²SCAN, then LAK, 2 runs (296 atoms): 3,055 to 3,716 s each on 32 vCPUs (AMD EPYC).", "single points with a core hole in VASP, in PBEsol, then r²SCAN, then LAK, 9 runs (296 atoms): 1,651 to 3,222 s each on 32 vCPUs (AMD EPYC, Intel Xeon)."]}